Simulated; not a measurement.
{"formula": "ZrCuSi2", "space_group": "P4/nmm", "property": "optical response and colour of a metal", "method": {"name": "r²SCAN", "program": "dft", "known_error": "In our tests on 21 metals, its reflectance near 633 nm missed the measured one by 4 percentage points in the median, but by 19 to 28 in copper, TiN and AuAl₂, and in an earlier test by 38 in VN."}, "notes": ["The spectrum is that of independent particles, without local fields or spin–orbit coupling. The free electrons' damping isn't calculated, but taken as 0.1 eV. The transitions between bands are smeared by 0.1 eV, and their lifetimes, which would smooth peaks and dips, are left out.", "A reflectance is a flat surface's at normal incidence, and the colour is that of its mirror reflection in daylight. They and ε are means over polarisations. The film is free-standing and has that mean ε, and the sunlight is AM1.5G. The sphere is far smaller than the wavelength, and a value for a range is a mean over photon energy.", "r²SCAN puts the filled d bands of Cu too high, so any transitions from them begin too low, in a true metal by some tenths of an eV.", "The lowest plasmon is taken as the first energy at which ε₁ rises through zero with an ε₂ under 2, or under 5 if that zero is sharp. The strongest peak of energy loss can lie far higher. Over 8 eV ε₁ often grazes zero, so the plasmon can be many eV wide, and another zero could have counted. Its energy hasn't been tested against measurement."], "values": {"unscreened_plasma_energy_of_free_electrons_eV": 4.28, "least_unscreened_plasma_energy_over_polarisations_eV": 3.39, "polarisation_of_plasmon_and_onset": "across c", "lowest_plasmon_eV": 18.11, "interband_onset_eV": null, "reflectance_percent": {"450 nm": 50, "550 nm": 52, "633 nm": 54, "650 nm": 55}, "permittivity_at_633_nm": {"ε1": 2.5, "ε2": 23}, "interband_ε2": {"0.5 eV": 28, "0.75 eV": 22, "1 eV": 24, "1.25 eV": 22, "1.5 eV": 25, "2 eV": 22, "3 eV": 15, "5 eV": 12}, "colour_CIELAB": {"L*": 77, "a*": 0, "b*": 2, "C*": 2}, "sunlight_absorbed_by_an_opaque_piece_percent": 45, "daylight_through_a_10_nm_film_percent": 22, "width_of_hyperbolic_range_eV": 0.0, "absorption_of_a_small_sphere_in_water_um2_per_um3": {"400 to 700 nm": 13, "700 to 1350 nm": 4.8}, "mean_interband_ε2_from_800_to_2500_nm": 23}, "structure": {"origin_choice": 2, "cell": {"a": 3.686, "c": 9.11}, "sites": [["Zr", "2c", 0.25, 0.25, 0.2652], ["Cu", "2a", 0.75, 0.25, 0], ["Si", "2b", 0.75, 0.25, 0.5], ["Si", "2c", 0.25, 0.25, 0.8342]], "relaxed_in": "r²SCAN", "starting_structure": "a calculated one from the Materials Project"}, "ground_state": {"method": "r²SCAN", "program": "dft", "energy_above_hull_meV_per_atom": 23, "magnetic_order": "none"}, "notes_on_the_results": {"notes": ["The free electrons' plasma energy is 4.28 eV (4.7 across c and 3.4 along c). The plasmon is given for light polarised across c, where the crystal conducts best. That polarisation's ε₁ first rises through zero at 0.97 eV, but with an ε₂ of 23 that is too damped to count as a plasmon. The lowest zero that is sharp, or has little loss, is the plasmon at 18.11 eV.", "For light polarised across c, the ε₂ of the transitions between bands is already over 1 at 0.3 eV, the lowest energy that is looked at, so no onset is given. A clear window, in which it stays under 1 just above the plasmon, is looked for only where the plasmon lies under 5 eV.", "At 633 nm, depending on the polarisation, it reflects 53% across c and 56% along c, a contrast of 3 points.", "The absorption of a small sphere of it in water has no strong, clear peak between 0.5 and 5 eV, but rises to 42 μm² per μm³ by 5 eV. The sphere's plasmon needs ε₁ near −3.5 and a small ε₂.", "From 2.32 eV to 2.91 eV, ε₁ is negative for one polarisation and positive for another, and that is the widest of several such stretches. But to count as hyperbolic it has to be larger in size than ε₂ in both, and no such range is 0.05 eV wide. Within that stretch it comes nearest at 2.52 eV, where ε is 4.3 + 16i across c and −3.7 + 20i along c."]}, "run_times": {"this_property": ["r²SCAN single point with independent-particle optics (8 atoms, 486 k-points, 48 empty bands): 4.5 min on 4 vCPUs (AMD EPYC)."]}}